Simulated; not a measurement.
{"formula": "Am2Pd3AuSi4", "space_group": "P-4m2", "property": "plasma frequency and Fermi velocity", "method": {"name": "r²SCAN", "program": "The DFT code and BoltzTraP2 26.3.1", "known_error": "In our tests on 28 metals, its plasma frequencies missed the measured ones by 13% in the median and were mostly too high, most of all in the magnets Fe and FeSn, at 1.7 and 2.6 times the measured."}, "notes": ["BoltzTraP2 interpolated the bands from 3584 irreducible k-points. The sums over the Fermi surface are at 300 K, without spin–orbit coupling. The plasma frequency is Drude's, unscreened. All electrons are taken to have one mean free path λ, which isn't calculated. Correlations that make electrons heavier are left out.", "In reality an actinide's 5f bands are much changed by spin–orbit coupling and by correlation, which are left out, so these figures are only a rough guide wherever those bands reach the Fermi level.", "These are the figures of the magnetic order that is given, and can change much with that order.", "The remaining notes are on the crystal's structure and ground state.", "Nearly all the compounds of Am from which the hull is built are copies of like elements' compounds, so a missing competing phase is likelier than usual.", "A partly filled 5f shell has several states in r²SCAN, and a calculation can end in one that is up to 0.1 eV per atom above the lowest, with another gap and another ranking of the magnetic orders. In our tests, r²SCAN's volumes for metals with moments on americium ran from 4 to 15% too large. In our tests against measurement, r²SCAN bound trivalent americium too weakly, by about 0.8 eV for each Am atom, and tetravalent by 0.4. So it can make americium divalent where it really isn't.", "The ground state's moments on americium are the spins alone, without the orbital moments that spin–orbit coupling brings. In trivalent americium, the usual kind, the orbital moment cancels the spin, so americium may really have no moment.", "DFT can miss strong correlation in the 5f bands of americium, so the real states at the Fermi level may be quite different.", "r²SCAN can give a metal moments that are too large, or that the real one lacks, and can choose the wrong order."], "caution": "The crystal's structure or ground state is in some doubt; see the notes after the results.", "structure": {"cell": {"a": 4.213, "c": 10.044}, "sites": [["Am", "2g", 0, 0.5, 0.2486], ["Pd", "1a", 0, 0, 0], ["Pd", "1b", 0.5, 0.5, 0], ["Pd", "1c", 0.5, 0.5, 0.5], ["Au", "1d", 0, 0, 0.5], ["Si", "2g", 0, 0.5, 0.6373], ["Si", "2g", 0, 0.5, 0.8718]], "relaxed_in": "r²SCAN", "starting_structure": "a calculated one, made by putting other elements into a structure from the Materials Project or the Crystallography Open Database, with its cell estimated from like compounds, by learned potentials and a fit to DFT's volumes"}, "values": {"plasma_frequency_eV": 3.69, "rms_fermi_velocity_1e5_m_per_s": 3.86, "resistivity_times_mean_free_path_1e-16_ohm_m2": 15.4, "lowest_plasma_frequency_eV": 2.86, "highest_plasma_frequency_eV": 4.04, "resistivity_times_mean_free_path_along_best_axis_1e-16_ohm_m2": 13.7, "resistivity_times_mean_free_path_along_worst_axis_1e-16_ohm_m2": 20.7}, "ground_state": {"method": "r²SCAN", "program": "dft", "energy_above_hull_meV_per_atom": 0, "magnetic_order": "antiferromagnetic"}, "notes_on_the_results": {"notes": ["The plasma frequency is 4.04 eV in the ab plane and 2.86 along c, with a root mean square of 3.69. On their own k-mesh, these sums have 0.62 states per eV and atom at the Fermi level.", "The resistivity times λ is 13.7 × 10⁻¹⁶ Ω m² in the ab plane and 20.7 along c, with a harmonic mean of 15.4.", "The remaining notes are on the crystal's structure and ground state.", "Spin–orbit coupling takes the ground state's density of states at the Fermi level from 0.61 to 0.79 per eV per atom. So large a change may come from a sharp peak, and is then unreliable."]}, "run_times": {"this_property": ["r²SCAN single point with band energies, 15 runs (10 atoms, 486 k-points, spin-polarised): from 82 s (bands at 597 k-points) to 11 min (bands at 663 k-points) on 16 vCPUs, summing to 51 min.", "BoltzTraP2, band interpolation and Boltzmann transport, 4 runs (10 atoms, 18 bands): from 6 s (82 irreducible k-points) to 14 s (1,325 irreducible k-points) on 4 vCPUs (AMD EPYC), summing to 35 s.", "BoltzTraP2, band interpolation and Boltzmann transport (10 atoms, 18 bands, 3,584 irreducible k-points): 49 s on 32 vCPUs (Intel Xeon).", "Together these used 14 vCPU-hours."]}}